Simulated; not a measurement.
{"material": "amorphous Ta₀.₉Sm₀.₁O₂.₄ on GaN", "family": "amorphous insulators on GaN and silicon carbide", "design": {"channel": "GaN", "host": "Ta", "guest": "Sm", "share": 0.1, "nitrogen": 0}, "what": "one cell of amorphous Ta₀.₉Sm₀.₁O₂.₄", "formula": "Sm3Ta27O72", "method": "Quenched from the melt with the learned potential PET-MAD, which also gave the vibrations, and relaxed with its cell in r²SCAN (our DFT code). The gap with vibrations is from one snapshot, so its difference from the gap at rest is noisy. A gap is at Γ. It passes over one filled level for every 20 anions, and up to as many empty ones that are spread over fewer than ten atoms. The optical permittivity is from r²SCAN in VASP.", "check_against_measurements": {"summary": "Barriers for holes were compared with 18 photoemission values from three groups, mostly of simple oxides on GaN. A change of insulator within one group's values was 0.63 eV off, against 1.03 eV for predicting no change, but among the metal oxides alone it was hardly better than predicting no change. Barriers for electrons failed the same check (1.6 eV off, no better than no change), and oxynitrides, the interface's own dipole and the other properties are unchecked.", "properties": {"barrier for holes": {"bar": "missed, with an error in a change of 0.63 eV, where 0.5 was allowed and predicting no change gives 1.03", "least_change_taken_as_resolved": "0.65 eV"}}, "failed": {"barrier for electrons": "an error in a change of 1.63 eV, against a bar of 0.50 and 1.60 for predicting no change"}}, "known_limit": "Against 12 measured cases on GaN and SiC, ten of this method's conduction edges were within about 0.8 eV, as often high as low. MgO's was about 3 eV too low, and that of an oxide of Al and Ti 1.5 eV too high. So a change in the barrier for electrons between insulators was no better than predicting none. Where our DFT code holds a lanthanide's 4f shell in the core, it uses pslibrary's PAW files with an added f projector. That projector was set by agreement with VASP, so a repeat in VASP isn't wholly independent.", "caveats": ["The learned potential treated Sm as Y. DFT has Sm with its 4f shell in the core, so the edges leave out any 4f levels.", "By our own rule, a cell is partly crystallised if its cations' strongest Bragg peak is over half a perfect crystal's. Glassy ones have 0.15 to 0.4 of it, and some lie between.", "The hybrid's gaps of these glasses can miss those of real films by about 2 eV either way. Silica's is 9.9 eV against a measured 8.9 (Afanas'ev and Stesmans, 2000), and MgO's barriers on GaN are 2.3 eV for holes and 0.1 for electrons, against a measured 1.2 and 2.8 (Supardan and colleagues, 2019)."], "quench_ps": 13.8, "partly_crystallised": false, "density_g_cm3": 7.106, "optical_permittivity_zz": 4.001, "gap_ev": {"r2scan": 3.994, "hse06": 5.034, "dielectric_dependent_pbe0": 5.8, "dielectric_dependent_pbe0_with_vibrations": 5.488}, "cations": {"Sm": {"anions_around": 7.333, "median_bond_angstrom": 2.377}, "Ta": {"anions_around": 5.667, "median_bond_angstrom": 1.953}}, "largest_force_left_ev_angstrom": 0.083, "structure_from_learned_potential": {"lattice_angstrom": [[11.654, 0.0, 0.0], [0.0, 11.654, 0.0], [0.0, 0.0, 11.654]], "sites_fractional": [["O", 0.8563, 0.9839, 0.8712], ["O", 0.2542, 0.3487, 0.6593], ["O", 0.9447, 0.958, 0.5496], ["O", 0.433, 0.6929, 0.7905], ["Ta", 0.5527, 0.6007, 0.7], ["O", 0.9434, 0.7415, 0.8915], ["O", 0.42, 0.6195, 0.2683], ["O", 0.2541, 0.7842, 0.9194], ["O", 0.7599, 0.789, 0.5544], ["Ta", 0.1783, 0.0661, 0.8955], ["Sm", 0.0953, 0.7477, 0.7583], ["Ta", 0.9431, 0.5766, 0.2682], ["O", 0.2343, 0.7231, 0.3779], ["O", 0.5174, 0.1307, 0.541], ["Ta", 0.187, 0.2185, 0.6043], ["O", 0.6766, 0.3155, 0.3181], ["O", 0.7737, 0.1645, 0.4871], ["Ta", 0.6169, 0.8968, 0.0236], ["O", 0.5516, 0.7403, 0.0697], ["O", 0.646, 0.7487, 0.7603], ["O", 0.1198, 0.9564, 0.2975], ["O", 0.6257, 0.0909, 0.3381], ["O", 0.5741, 0.922, 0.4769], ["O", 0.2885, 0.0886, 0.6005], ["Ta", 0.7367, 0.0974, 0.8199], ["O", 0.1191, 0.1493, 0.7501], ["Ta", 0.9147, 0.1169, 0.5334], ["Ta", 0.0562, 0.3205, 0.0699], ["O", 0.9954, 0.1142, 0.3936], ["O", 0.8145, 0.9243, 0.3645], ["O", 0.6444, 0.542, 0.1635], ["O", 0.2907, 0.4468, 0.3231], ["O", 0.6571, 0.2332, 0.7748], ["O", 0.2109, 0.9916, 0.0436], ["Ta", 0.4162, 0.009, 0.54], ["Ta", 0.1898, 0.4696, 0.7704], ["O", 0.6377, 0.7625, 0.3092], ["Sm", 0.3323, 0.6878, 0.5692], ["Ta", 0.3343, 0.3259, 0.0132], ["Ta", 0.926, 0.8899, 0.9739], ["O", 0.8807, 0.1297, 0.7026], ["O", 0.9742, 0.4185, 0.9699], ["Ta", 0.8091, 0.3281, 0.229], ["O", 0.9404, 0.9872, 0.1108], ["O", 0.6423, 0.3277, 0.5616], ["Ta", 0.3227, 0.2924, 0.3282], ["Ta", 0.2121, 0.8296, 0.0672], ["Ta", 0.9612, 0.2439, 0.795], ["Ta", 0.6959, 0.3836, 0.7008], ["O", 0.7925, 0.5501, 0.9071], ["O", 0.1918, 0.3983, 0.08], ["O", 0.2961, 0.435, 0.8868], ["O", 0.5267, 0.7236, 0.5794], ["O", 0.8663, 0.1765, 0.2269], ["O", 0.6061, 0.944, 0.1742], ["O", 0.9214, 0.7097, 0.3566], ["O", 0.3327, 0.2568, 0.1733], ["O", 0.8516, 0.359, 0.7283], ["O", 0.2577, 0.8105, 0.6926], ["O", 0.0583, 0.2055, 0.945], ["O", 0.4808, 0.8905, 0.9274], ["O", 0.4343, 0.5334, 0.6234], ["Ta", 0.2673, 0.9072, 0.3397], ["Ta", 0.0002, 0.0747, 0.2343], ["O", 0.9712, 0.3834, 0.1941], ["Ta", 0.6596, 0.9329, 0.3366], ["O", 0.0841, 0.5785, 0.8555], ["O", 0.0588, 0.8096, 0.074], ["O", 0.2169, 0.2376, 0.44], ["O", 0.2949, 0.1936, 0.9393], ["O", 0.3518, 0.0411, 0.3739], ["O", 0.6506, 0.0391, 0.9452], ["O", 0.757, 0.3439, 0.0852], ["O", 0.0932, 0.1837, 0.1706], ["O", 0.8345, 0.4763, 0.3222], ["O", 0.485, 0.3633, 0.021], ["O", 0.7682, 0.8397, 0.0169], ["O", 0.2947, 0.997, 0.8201], ["O", 0.3409, 0.8645, 0.4847], ["O", 0.8443, 0.2071, 0.8982], ["Ta", 0.6284, 0.8473, 0.6397], ["Ta", 0.3749, 0.8421, 0.8112], ["O", 0.095, 0.5491, 0.3017], ["O", 0.4666, 0.9209, 0.6776], ["O", 0.0687, 0.9402, 0.8772], ["O", 0.9977, 0.7423, 0.5935], ["Ta", 0.6162, 0.2226, 0.4383], ["O", 0.0653, 0.3728, 0.7683], ["Ta", 0.2524, 0.604, 0.2725], ["Ta", 0.9011, 0.8108, 0.4908], ["O", 0.3224, 0.8578, 0.1998], ["Sm", 0.6439, 0.4558, 0.9947], ["O", 0.1971, 0.5915, 0.6658], ["O", 0.229, 0.6631, 0.1295], ["O", 0.6902, 0.5363, 0.6348], ["O", 0.5891, 0.4636, 0.8083], ["Ta", 0.9369, 0.5808, 0.949], ["O", 0.69, 0.9892, 0.7017], ["O", 0.4658, 0.2862, 0.3881], ["O", 0.0246, 0.236, 0.5773], ["Ta", 0.5622, 0.6658, 0.2081], ["O", 0.9251, 0.6102, 0.1106]]}, "structure_after_r2scan": {"lattice_angstrom": [[12.334, 0.091, -0.435], [0.091, 11.135, -0.549], [-0.435, -0.549, 11.083]], "sites_fractional": [["O", 0.8521, 0.9751, 0.8842], ["O", 0.2863, 0.3502, 0.7001], ["O", 0.9218, 0.9776, 0.5903], ["O", 0.4286, 0.6953, 0.7554], ["Ta", 0.5345, 0.5797, 0.695], ["O", 0.8878, 0.7059, 0.8581], ["O", 0.3527, 0.564, 0.1482], ["O", 0.2636, 0.7737, 0.9008], ["O", 0.7694, 0.8038, 0.5816], ["Ta", 0.1685, 0.0706, 0.8912], ["Sm", 0.0901, 0.7549, 0.7387], ["Ta", 0.9413, 0.5781, 0.2439], ["O", 0.2393, 0.7342, 0.3561], ["O", 0.5208, 0.1552, 0.5571], ["Ta", 0.1992, 0.2303, 0.5994], ["O", 0.7302, 0.3085, 0.3691], ["O", 0.7733, 0.12, 0.4799], ["Ta", 0.6114, 0.8668, 0.9874], ["O", 0.5502, 0.7006, 0.0277], ["O", 0.6406, 0.809, 0.8106], ["O", 0.1629, 0.9604, 0.289], ["O", 0.6019, 0.0889, 0.3403], ["O", 0.5715, 0.927, 0.4998], ["O", 0.2979, 0.0987, 0.603], ["Ta", 0.732, 0.1065, 0.8491], ["O", 0.1293, 0.1761, 0.754], ["Ta", 0.9232, 0.1132, 0.5013], ["Ta", 0.0817, 0.2998, 0.0847], ["O", 0.9626, 0.962, 0.3796], ["O", 0.752, 0.8729, 0.3617], ["O", 0.5761, 0.5345, 0.1902], ["O", 0.3169, 0.5284, 0.3799], ["O", 0.6692, 0.2667, 0.857], ["O", 0.1899, 0.9906, 0.0424], ["Ta", 0.4285, 0.0244, 0.5455], ["Ta", 0.194, 0.4762, 0.7682], ["O", 0.5133, 0.7741, 0.3003], ["Sm", 0.3313, 0.6796, 0.546], ["Ta", 0.3266, 0.3814, 0.0574], ["Ta", 0.8948, 0.855, 0.9745], ["O", 0.9294, 0.2284, 0.6317], ["O", 0.0175, 0.3931, 0.9418], ["Ta", 0.8308, 0.3146, 0.2551], ["O", 0.957, 0.9614, 0.1235], ["O", 0.6952, 0.2955, 0.6224], ["Ta", 0.3804, 0.3727, 0.3957], ["Ta", 0.1973, 0.8215, 0.0385], ["Ta", 0.9896, 0.2698, 0.7944], ["Ta", 0.7226, 0.4071, 0.7567], ["O", 0.7767, 0.492, 0.9282], ["O", 0.1775, 0.4325, 0.1455], ["O", 0.2682, 0.4722, 0.9252], ["O", 0.555, 0.7095, 0.5867], ["O", 0.9166, 0.1743, 0.3151], ["O", 0.5993, 0.9157, 0.1549], ["O", 0.9123, 0.7235, 0.3254], ["O", 0.3607, 0.3339, 0.2305], ["O", 0.8856, 0.4245, 0.7614], ["O", 0.2526, 0.8266, 0.6758], ["O", 0.0412, 0.1765, 0.9497], ["O", 0.4638, 0.8928, 0.9414], ["O", 0.4422, 0.4983, 0.5789], ["Ta", 0.3007, 0.8916, 0.3212], ["Ta", 0.026, 0.0443, 0.2559], ["O", 0.9673, 0.3723, 0.1775], ["Ta", 0.6139, 0.9194, 0.3271], ["O", 0.0653, 0.5738, 0.8296], ["O", 0.0523, 0.8046, 0.9702], ["O", 0.2748, 0.289, 0.4646], ["O", 0.2323, 0.2472, 0.0102], ["O", 0.3874, 0.031, 0.3682], ["O", 0.6562, 0.0298, 0.961], ["O", 0.7494, 0.2829, 0.1149], ["O", 0.0931, 0.1784, 0.1928], ["O", 0.8276, 0.4901, 0.2922], ["O", 0.4593, 0.3454, 0.0082], ["O", 0.7674, 0.8152, 0.0364], ["O", 0.3064, 0.0253, 0.8402], ["O", 0.362, 0.8639, 0.4827], ["O", 0.8633, 0.1966, 0.8338], ["Ta", 0.6369, 0.8495, 0.6462], ["Ta", 0.368, 0.8675, 0.7955], ["O", 0.0815, 0.556, 0.3184], ["O", 0.4683, 0.9325, 0.6904], ["O", 0.0886, 0.9529, 0.8098], ["O", 0.9882, 0.7432, 0.5604], ["Ta", 0.6391, 0.2177, 0.4653], ["O", 0.0864, 0.3684, 0.6846], ["Ta", 0.2131, 0.5899, 0.2471], ["Ta", 0.888, 0.8343, 0.4808], ["O", 0.3315, 0.8267, 0.1626], ["Sm", 0.6298, 0.4129, 0.0209], ["O", 0.2136, 0.5944, 0.6672], ["O", 0.1579, 0.689, 0.132], ["O", 0.6891, 0.5395, 0.668], ["O", 0.5756, 0.4725, 0.8199], ["Ta", 0.9241, 0.549, 0.9033], ["O", 0.6834, 0.0224, 0.7075], ["O", 0.527, 0.3334, 0.4156], ["O", 0.0834, 0.1622, 0.4886], ["Ta", 0.4878, 0.6601, 0.1641], ["O", 0.9383, 0.6003, 0.077]]}, "run_times": ["r²SCAN and HSE06 on the channel's crystal in our DFT code (4 atoms): 11 s on 16 vCPUs (Intel Xeon).", "melt, quench and vibrations of the glass with PET-MAD, 6 runs (102 atoms): 1,715 to 2,418 s each on 4 vCPUs (AMD EPYC).", "r²SCAN relaxation of the glass in our DFT code, 6 runs (102 atoms): 250 to 516 s each on 16 vCPUs (AMD EPYC, Intel Xeon).", "levels of the glass in our DFT code, once with HSE06 and twice with dielectric-dependent PBE0, 6 runs (102 atoms): 305 to 469 s each on 16 vCPUs (AMD EPYC, Intel Xeon).", "melt and quench of the insulator on the channel with PET-MAD, 10 runs (279 atoms): 1,454 to 2,737 s each on 16 vCPUs (AMD EPYC).", "r²SCAN relaxation of the stack in our DFT code, 10 runs (369 atoms): 457 to 1,137 s each on 16 vCPUs (Intel Xeon)."]}